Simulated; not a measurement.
{"formula": "Sr2RhSbO6", "space_group": "P2_1/c", "property": "point defect", "of": {"defect": "Si on Sb's site"}, "method": {"name": "HSE06 supercell at one k-point, with the atoms held where r²SCAN left them after a search in PBEsol, and corrected for its size", "program": "VASP 6.6.1, with our DFT code for the band gap and the permittivities, and pydefect 0.10.1 for the correction"}, "notes": ["Charges from +1 to −1 were calculated, in a supercell of 80 atoms whose images lie 11.2 Å apart. There, at one mean-value k-point, away from Γ, VASP relaxed ten defect structures with PBEsol, and then, with r²SCAN, the best at each charge that the defect held. A relaxation stops, often at its first step in the second functional, once it is predicted to gain under 4 meV more in the first or 8 meV in the second, and that gain is counted. One that runs out of steps may have up to 50 meV left. The size correction (after Kumagai and Oba) uses a static permittivity of 14.4 to 15.7 by axis.", "Only the nearest neighbours are listed, so longer bonds may be left out."], "caution": "Some of these results are doubtful; see the notes after them.", "structure": {"cell": {"a": 5.649, "b": 5.61, "c": 9.743, "beta": 125.35}, "sites": [["Sr", "4e", 0.2438, 0.0292, 0.7491], ["Rh", "2a", 0, 0, 0], ["Sb", "2d", 0.5, 0, 0.5], ["O", "4e", 0.1867, 0.2125, 0.464], ["O", "4e", 0.253, 0.7211, 0.464], ["O", "4e", 0.3238, 0.0086, 0.255]], "relaxed_in": "r²SCAN", "starting_structure": "a calculated one from the Alexandria database"}, "values": {"host_band_gap_eV": 2.03, "stable_charges": [0, -1], "transition_levels": [{"charges": "0/-1", "above_valence_band_eV": null, "below_conduction_band_eV": null}]}, "ground_state": {"method": "r²SCAN", "program": "our DFT code", "energy_above_hull_meV_per_atom": 19, "magnetic_order": "none"}, "notes_on_the_results": {"notes": ["VASP then ran HSE06 on two of the defect's structures and on the perfect cell, with the atoms held. Those are the states that were stable in r²SCAN or might become so, and the hybrid hasn't tested any other charge. The valence-band top is the perfect cell's highest level, moved by r²SCAN's step from its k-point to the true top, and the gap of 2.0 eV is HSE06's by our DFT code. These values leave out spin–orbit coupling, which narrows the ground state's gap by 0.04 eV.", "A carrier that is widely spread in r²SCAN isn't shown to be localised in the hybrid. In so small a cell its exchange with itself and the size correction then make its level too deep, so that isn't settled. In our tests such acceptors came out 0.15 to 0.35 eV deeper than measured.", "As the Fermi level rises through the gap, the defect's charge goes from 0 to −1. (0/−1) isn't settled, and came out 0.30 eV above the valence-band top and 1.73 eV below the conduction-band bottom. No positive state was found to be stable in the gap.", "Counting from the valence-band top, the study from r²SCAN's energies, in the same gap, has (0/−1) shallow, about 0.12 eV from the valence-band top by a hydrogen-like model.", "At a charge of −1, it has 6 O at 1.85 Å, where Sb had 6 O at 1.99 Å. At a charge of 0, with one unpaired electron and 66% of the atoms' spin on four Rh and four O, it has 6 O at 1.85 Å, where Sb had 6 O at 1.99 Å.", "The remaining notes are on the crystal's structure and ground state.", "In our tests on compounds of Rh, Ir, Pd, Pt or Au with oxygen or a halogen, so narrow a gap in r²SCAN was typically 45 to 65% narrower than HSE06's, which may itself be too wide."], "on_the_method": {"known_error": "Only two deep acceptors' levels were checked, which were 0.06 and 0.13 eV deeper than measured."}}, "run_times": {"this_property": ["Our DFT code, r²SCAN single point (20 atoms, 36 k-points): 11 s on 4 vCPUs (Intel Xeon).", "Our DFT code, HSE06 single point with band energies (20 atoms, 75 k-points, bands at 1 k-point): 3.1 min on 16 vCPUs (Intel Xeon).", "Our DFT code, r²SCAN single point with band energies (20 atoms, 80 k-points, bands at 4 k-points): 16 s on 4 vCPUs (Intel Xeon).", "Our DFT code, r²SCAN DFPT Γ-point phonons, permittivity and Born charges with their ground state (20 atoms, 96 k-points, further k-points of its own for the field's response): 2.6 min on 16 vCPUs (Intel Xeon).", "pydefect, finite-size charge corrections, 11 runs: 2 to 3 s each on 4 vCPUs, summing to 25 s.", "Its runs, timed or not, include those on the perfect crystal, and the semilocal search for the defect's structures."]}}